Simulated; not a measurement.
{"series": "the O vacancy in a stack of amorphous HfO₂ on amorphous In₃GaZn₂O₈, by its depth at interface 2, amorphous In₃GaZn₂O₈ over amorphous HfO₂", "what_changes": "its depth, and with it the local bonds and strain, and the potential of any built-in field, which in a glass is an accident of this small cell", "about": "These values are gathered from the members' own records, and the series may have further members that aren't given here. A pair of members is compared in the methods that have both. The methods disagree on it if two put it in opposite orders, each by more than any stated margin, and it's otherwise too close to tell if one is within that margin. Signs are counted likewise. A percentage is null where the mean size is within the margin. Agreement between methods doesn't show that they're right.", "quantities": [{"quantity": "the level +2/0, in eV over the valence edge of amorphous In₃GaZn₂O₈", "methods_and_checks": ["Plane-wave PAW DFT, with waves that fade out about a cutoff of 510 eV and end at 561, the one k-point (¼, ¼, ¼) and 0.01 eV of Gaussian smearing. The meta-GGA r²SCAN and the screened hybrid HSE06 each relaxed all the atoms, at a fixed lattice. Each cell is a periodic stack of 200 to 350 atoms or so, and a charge's images are corrected for in a model of layered dielectrics. Each charge has the lowest form that a search found near that site with the charge kept at the defect. Where a level lies outside the stack's gap, one of its charges is only metastable, and may lie several eV over a form that gives its carrier to the bands. A layer's band edges are calculated apart, in the same functional on a k-mesh, and lined up by the potential at its inner atoms. They are the bulk material's, and lack a thin layer's confinement, though a monolayer's are those of the lone sheet. A crystal's have r²SCAN's shift from spin–orbit coupling, which nothing else has, and a glass's lie in the tails of its bands. Against 10 measured levels of dangling bonds at Si and SiC under SiO₂, HSE06 was 0.58 eV off on average (28% of the gap). That failed our check, as it did no better between like cases than predicting no change. On Si its +1/0 levels were on average 0.31 eV too low (28%), and its 0/−1 levels 0.13 eV too high (12%). On SiC those of a C adatom over a second-layer C, which may not be the measured centre, were 2.01 eV too high (62%). Against 46 measured levels of main-group defects in bulk crystals, placed in the middle of such stacks' channels, HSE06 gave a value for 43, and was 0.13 eV off on average (7% of the gap). That missed our marks, but beat predicting no change between like cases. Against 24 measured levels of transition metals placed likewise, HSE06 was 0.18 eV off on average (13% of the gap). That passed our check. Against 9 measured levels in insulators, which are less surely assigned, HSE06 gave a value for 7, and was 0.54 eV off on average (8% of the insulator's calculated gap), mostly too low. That missed our marks, but beat predicting no change between like cases. Against 36 measured valence offsets at insulators, HSE06 was 0.73 eV off on average (36% of their size), mostly too low. That missed our marks, but beat predicting no change between like cases. HSE06's isotropic hyperfine couplings were a median of 22% from 9 measured ones. That missed our marks, but beat predicting no change between like cases. No vacancy was annealed. An ionic glass can close up around an ionised one, so charge +2 may reach lower forms, which would raise its levels. In two bulk cells of amorphous IGZO, anneals gained 0.5 to 0.9 eV, though much of that may have been the glass's own ageing."], "members": [{"member": "5.5 Å into the amorphous HfO₂ from interface 2, amorphous In₃GaZn₂O₈ over amorphous HfO₂ (at O254, which was bonded to three Hf)", "note": "A cell of twice the area moves HSE06's energy of charge +2 by -0.19 eV, so the values aren't converged to better than that. In a cell of twice the area, charge 0 ended with carriers in the bands, and with the stack rearranged far from the defect, so it may be bound only by the small cell.", "HSE06": 4.14, "HISS": 4.79, "TASK": 3.54}, {"member": "4.3 Å into the amorphous HfO₂ from interface 2, amorphous In₃GaZn₂O₈ over amorphous HfO₂ (at O126, which was bonded to three Hf)", "note": "In a cell of twice the area, charge 0 ended with carriers in the bands, and with the stack rearranged far from the defect, so it may be bound only by the small cell.", "HSE06": 4.38, "HISS": 5.0, "TASK": 3.83}, {"member": "0.1 Å into the amorphous HfO₂ from interface 2, amorphous In₃GaZn₂O₈ over amorphous HfO₂ (at O186, which was bonded to two Hf and one Zn)", "note": "In r²SCAN charge +2 lies 0.12 eV lower, by its relaxation alone, once the defect has moved to a site nearby, which isn't counted here.", "HSE06": 3.83, "HISS": 4.51, "TASK": 3.14}, {"member": "0.7 Å into the amorphous In₃GaZn₂O₈ from interface 2, amorphous In₃GaZn₂O₈ over amorphous HfO₂ (at O62, which was bonded to three In and one Hf)", "note": "A cell of twice the area moves HSE06's energy of charge +2 by -0.18 eV, so the values aren't converged to better than that.", "HSE06": 2.54, "HISS": 3.13, "TASK": 1.88, "r²SCAN": 1.67}, {"member": "1.6 Å into the amorphous In₃GaZn₂O₈ from interface 2, amorphous In₃GaZn₂O₈ over amorphous HfO₂ (at O231, which was bonded to two In, one Hf and one Zn)", "note": "In HSE06's charge +2 the stack has rebonded well beyond the defect, and an atom over 5 Å away has moved by over 1 Å. Its energy and levels include that rearrangement.", "HSE06": 3.04, "HISS": 3.77, "TASK": 2.39}, {"member": "2.8 Å into the amorphous In₃GaZn₂O₈ from interface 2, amorphous In₃GaZn₂O₈ over amorphous HfO₂ (at O134, which was bonded to three In and one Zn)", "HSE06": 2.21, "HISS": 2.8, "TASK": 1.44, "r²SCAN": 1.35}, {"member": "3.9 Å into the amorphous In₃GaZn₂O₈ from interface 2, amorphous In₃GaZn₂O₈ over amorphous HfO₂ (at O93, which was bonded to four In)", "note": "In HSE06's charge +2 every held start rebonded, so that the defect left the site at which it was made, or spread into the glass. A level to a charge that stayed includes that rearrangement, which needn't be undone when the carrier returns. In charge +2 the atoms ended in different forms in HSE06 and r²SCAN, so part of their difference is one of structure. In HSE06's charge +2 the atoms that have moved or rebonded reach nearly or right across the cell, so that form may need its own periodic images. A cell of twice the area gave no check of it.", "HSE06": 2.98, "HISS": 3.6, "TASK": 2.24, "r²SCAN": 2.11}, {"member": "5.5 Å into the amorphous In₃GaZn₂O₈ from interface 2, amorphous In₃GaZn₂O₈ over amorphous HfO₂ (at O245, which was bonded to one Ga, one In and one Zn)", "note": "In r²SCAN charge +2 lies 0.54 eV lower, by its relaxation alone, once the defect has moved to a site nearby, which isn't counted here. In charge 0 the atoms ended in different forms in HSE06 and r²SCAN, so part of their difference is one of structure. A cell of twice the area moves HSE06's energy of charge +2 by +0.20 eV, so the values aren't converged to better than that.", "HSE06": 2.52, "HISS": 3.1, "TASK": 1.81, "r²SCAN": 1.63}, {"member": "6.6 Å into the amorphous In₃GaZn₂O₈ from interface 2, amorphous In₃GaZn₂O₈ over amorphous HfO₂ (at O253, which was bonded to one Ga, one In and one Zn)", "note": "In HSE06's charge +2 and +1 every held start rebonded, so that the defect left the site at which it was made, or spread into the glass. A level to a charge that stayed includes that rearrangement, which needn't be undone when the carrier returns. In r²SCAN charge +2 lies 2.14 eV lower, by its relaxation alone, once the defect has moved to a site nearby, which isn't counted here. In r²SCAN charge +1 lies 0.43 eV lower, by its relaxation alone, once the defect has moved to a site nearby, which isn't counted here. In HSE06's charge +2 the atoms that have moved or rebonded reach nearly or right across the cell, so that form may need its own periodic images. ", "HSE06": 1.61, "HISS": 2.14, "TASK": 0.86, "r²SCAN": 0.76}], "agreement": {"margin": 0.05, "HISS against HSE06": {"on_each_member's_sign": {"agree": 9, "disagree": 0}, "on_each_pair's_order": {"agree": 35, "disagree": 0, "too_close_to_tell": 1}, "mean_difference": 0.621, "mean_absolute_difference_as_percent_of_the_mean_size": 20.5, "mean_absolute_difference_in_changes_between_members_as_percent_of_their_mean_size": 6.3}, "TASK against HSE06": {"on_each_member's_sign": {"agree": 9, "disagree": 0}, "on_each_pair's_order": {"agree": 35, "disagree": 0, "too_close_to_tell": 1}, "mean_difference": -0.68, "mean_absolute_difference_as_percent_of_the_mean_size": 22.5, "mean_absolute_difference_in_changes_between_members_as_percent_of_their_mean_size": 7.8}, "r²SCAN against HSE06": {"on_each_member's_sign": {"agree": 5, "disagree": 0}, "on_each_pair's_order": {"agree": 9, "disagree": 0, "too_close_to_tell": 1}, "mean_difference": -0.868, "mean_absolute_difference_as_percent_of_the_mean_size": 36.6, "mean_absolute_difference_in_changes_between_members_as_percent_of_their_mean_size": 2.9}}}, {"quantity": "the formation energy of charge +2, in eV, with atoms exchanged with their elements and the Fermi level at the valence edge of amorphous In₃GaZn₂O₈"}, {"quantity": "the formation energy of charge 0, in eV, with atoms exchanged with their elements"}, {"quantity": "the level +2/+1, in eV over the valence edge of amorphous In₃GaZn₂O₈", "methods_and_checks": ["Plane-wave PAW DFT, with waves that fade out about a cutoff of 510 eV and end at 561, the one k-point (¼, ¼, ¼) and 0.01 eV of Gaussian smearing. The meta-GGA r²SCAN and the screened hybrid HSE06 each relaxed all the atoms, at a fixed lattice. Each cell is a periodic stack of 200 to 350 atoms or so, and a charge's images are corrected for in a model of layered dielectrics. Each charge has the lowest form that a search found near that site with the charge kept at the defect. Where a level lies outside the stack's gap, one of its charges is only metastable, and may lie several eV over a form that gives its carrier to the bands. A layer's band edges are calculated apart, in the same functional on a k-mesh, and lined up by the potential at its inner atoms. They are the bulk material's, and lack a thin layer's confinement, though a monolayer's are those of the lone sheet. A crystal's have r²SCAN's shift from spin–orbit coupling, which nothing else has, and a glass's lie in the tails of its bands. Against 10 measured levels of dangling bonds at Si and SiC under SiO₂, HSE06 was 0.58 eV off on average (28% of the gap). That failed our check, as it did no better between like cases than predicting no change. On Si its +1/0 levels were on average 0.31 eV too low (28%), and its 0/−1 levels 0.13 eV too high (12%). On SiC those of a C adatom over a second-layer C, which may not be the measured centre, were 2.01 eV too high (62%). Against 46 measured levels of main-group defects in bulk crystals, placed in the middle of such stacks' channels, HSE06 gave a value for 43, and was 0.13 eV off on average (7% of the gap). That missed our marks, but beat predicting no change between like cases. Against 24 measured levels of transition metals placed likewise, HSE06 was 0.18 eV off on average (13% of the gap). That passed our check. Against 9 measured levels in insulators, which are less surely assigned, HSE06 gave a value for 7, and was 0.54 eV off on average (8% of the insulator's calculated gap), mostly too low. That missed our marks, but beat predicting no change between like cases. Against 36 measured valence offsets at insulators, HSE06 was 0.73 eV off on average (36% of their size), mostly too low. That missed our marks, but beat predicting no change between like cases. HSE06's isotropic hyperfine couplings were a median of 22% from 9 measured ones. That missed our marks, but beat predicting no change between like cases. No vacancy was annealed. An ionic glass can close up around an ionised one, so charge +2 may reach lower forms, which would raise its levels. In two bulk cells of amorphous IGZO, anneals gained 0.5 to 0.9 eV, though much of that may have been the glass's own ageing."], "members": [{"member": "0.7 Å into the amorphous In₃GaZn₂O₈ from interface 2, amorphous In₃GaZn₂O₈ over amorphous HfO₂ (at O62, which was bonded to three In and one Hf)", "note": "In HSE06 these two charges are never the lowest together. A cell of twice the area moves HSE06's energy of charge +2 by -0.18 eV, so the values aren't converged to better than that.", "HSE06": 2.97, "HISS": 3.59, "TASK": 2.33, "r²SCAN": 2.05}, {"member": "2.8 Å into the amorphous In₃GaZn₂O₈ from interface 2, amorphous In₃GaZn₂O₈ over amorphous HfO₂ (at O134, which was bonded to three In and one Zn)", "note": "In HSE06 these two charges are never the lowest together.", "HSE06": 2.3, "HISS": 2.89, "TASK": 1.53, "r²SCAN": 1.37}, {"member": "3.9 Å into the amorphous In₃GaZn₂O₈ from interface 2, amorphous In₃GaZn₂O₈ over amorphous HfO₂ (at O93, which was bonded to four In)", "note": "In HSE06 these two charges are never the lowest together. In HSE06's charge +2 every held start rebonded, so that the defect left the site at which it was made, or spread into the glass. A level to a charge that stayed includes that rearrangement, which needn't be undone when the carrier returns. In charge +2 the atoms ended in different forms in HSE06 and r²SCAN, so part of their difference is one of structure. In HSE06's charge +2 the atoms that have moved or rebonded reach nearly or right across the cell, so that form may need its own periodic images. A cell of twice the area gave no check of it.", "HSE06": 4.71, "HISS": 5.47, "TASK": 4.08, "r²SCAN": 3.72}, {"member": "5.5 Å into the amorphous In₃GaZn₂O₈ from interface 2, amorphous In₃GaZn₂O₈ over amorphous HfO₂ (at O245, which was bonded to one Ga, one In and one Zn)", "note": "In HSE06 these two charges are never the lowest together. In r²SCAN charge +2 lies 0.54 eV lower, by its relaxation alone, once the defect has moved to a site nearby, which isn't counted here. In charge 0 the atoms ended in different forms in HSE06 and r²SCAN, so part of their difference is one of structure. A cell of twice the area moves HSE06's energy of charge +2 by +0.20 eV, so the values aren't converged to better than that.", "HSE06": 2.8, "HISS": 3.41, "TASK": 2.04, "r²SCAN": 1.85}, {"member": "6.6 Å into the amorphous In₃GaZn₂O₈ from interface 2, amorphous In₃GaZn₂O₈ over amorphous HfO₂ (at O253, which was bonded to one Ga, one In and one Zn)", "note": "In HSE06 these two charges are never the lowest together. In HSE06's charge +2 and +1 every held start rebonded, so that the defect left the site at which it was made, or spread into the glass. A level to a charge that stayed includes that rearrangement, which needn't be undone when the carrier returns. In r²SCAN charge +2 lies 2.14 eV lower, by its relaxation alone, once the defect has moved to a site nearby, which isn't counted here. In r²SCAN charge +1 lies 0.43 eV lower, by its relaxation alone, once the defect has moved to a site nearby, which isn't counted here. In HSE06's charge +2 the atoms that have moved or rebonded reach nearly or right across the cell, so that form may need its own periodic images. ", "HSE06": 2.09, "HISS": 2.7, "TASK": 1.21, "r²SCAN": 1.12}], "agreement": {"margin": 0.05, "HISS against HSE06": {"on_each_member's_sign": {"agree": 5, "disagree": 0}, "on_each_pair's_order": {"agree": 10, "disagree": 0}, "mean_difference": 0.638, "mean_absolute_difference_as_percent_of_the_mean_size": 21.5, "mean_absolute_difference_in_changes_between_members_as_percent_of_their_mean_size": 5.9}, "TASK against HSE06": {"on_each_member's_sign": {"agree": 5, "disagree": 0}, "on_each_pair's_order": {"agree": 10, "disagree": 0}, "mean_difference": -0.736, "mean_absolute_difference_as_percent_of_the_mean_size": 24.7, "mean_absolute_difference_in_changes_between_members_as_percent_of_their_mean_size": 10.7}, "r²SCAN against HSE06": {"on_each_member's_sign": {"agree": 5, "disagree": 0}, "on_each_pair's_order": {"agree": 10, "disagree": 0}, "mean_difference": -0.952, "mean_absolute_difference_as_percent_of_the_mean_size": 32.0, "mean_absolute_difference_in_changes_between_members_as_percent_of_their_mean_size": 3.0}}}, {"quantity": "the level +1/0, in eV over the valence edge of amorphous In₃GaZn₂O₈", "methods_and_checks": ["Plane-wave PAW DFT, with waves that fade out about a cutoff of 510 eV and end at 561, the one k-point (¼, ¼, ¼) and 0.01 eV of Gaussian smearing. The meta-GGA r²SCAN and the screened hybrid HSE06 each relaxed all the atoms, at a fixed lattice. Each cell is a periodic stack of 200 to 350 atoms or so, and a charge's images are corrected for in a model of layered dielectrics. Each charge has the lowest form that a search found near that site with the charge kept at the defect. Where a level lies outside the stack's gap, one of its charges is only metastable, and may lie several eV over a form that gives its carrier to the bands. A layer's band edges are calculated apart, in the same functional on a k-mesh, and lined up by the potential at its inner atoms. They are the bulk material's, and lack a thin layer's confinement, though a monolayer's are those of the lone sheet. A crystal's have r²SCAN's shift from spin–orbit coupling, which nothing else has, and a glass's lie in the tails of its bands. Against 10 measured levels of dangling bonds at Si and SiC under SiO₂, HSE06 was 0.58 eV off on average (28% of the gap). That failed our check, as it did no better between like cases than predicting no change. On Si its +1/0 levels were on average 0.31 eV too low (28%), and its 0/−1 levels 0.13 eV too high (12%). On SiC those of a C adatom over a second-layer C, which may not be the measured centre, were 2.01 eV too high (62%). Against 46 measured levels of main-group defects in bulk crystals, placed in the middle of such stacks' channels, HSE06 gave a value for 43, and was 0.13 eV off on average (7% of the gap). That missed our marks, but beat predicting no change between like cases. Against 24 measured levels of transition metals placed likewise, HSE06 was 0.18 eV off on average (13% of the gap). That passed our check. Against 9 measured levels in insulators, which are less surely assigned, HSE06 gave a value for 7, and was 0.54 eV off on average (8% of the insulator's calculated gap), mostly too low. That missed our marks, but beat predicting no change between like cases. Against 36 measured valence offsets at insulators, HSE06 was 0.73 eV off on average (36% of their size), mostly too low. That missed our marks, but beat predicting no change between like cases. HSE06's isotropic hyperfine couplings were a median of 22% from 9 measured ones. That missed our marks, but beat predicting no change between like cases. No vacancy was annealed. An ionic glass can close up around an ionised one, so charge +2 may reach lower forms, which would raise its levels. In two bulk cells of amorphous IGZO, anneals gained 0.5 to 0.9 eV, though much of that may have been the glass's own ageing."], "members": [{"member": "0.7 Å into the amorphous In₃GaZn₂O₈ from interface 2, amorphous In₃GaZn₂O₈ over amorphous HfO₂ (at O62, which was bonded to three In and one Hf)", "note": "In HSE06 these two charges are never the lowest together. A cell of twice the area moves HSE06's energy of charge +2 by -0.18 eV, so the values aren't converged to better than that.", "HSE06": 2.1, "HISS": 2.68, "TASK": 1.44, "r²SCAN": 1.29}, {"member": "2.8 Å into the amorphous In₃GaZn₂O₈ from interface 2, amorphous In₃GaZn₂O₈ over amorphous HfO₂ (at O134, which was bonded to three In and one Zn)", "note": "In HSE06 these two charges are never the lowest together.", "HSE06": 2.12, "HISS": 2.71, "TASK": 1.35, "r²SCAN": 1.32}, {"member": "3.9 Å into the amorphous In₃GaZn₂O₈ from interface 2, amorphous In₃GaZn₂O₈ over amorphous HfO₂ (at O93, which was bonded to four In)", "note": "In HSE06 these two charges are never the lowest together. In HSE06's charge +2 every held start rebonded, so that the defect left the site at which it was made, or spread into the glass. A level to a charge that stayed includes that rearrangement, which needn't be undone when the carrier returns. In charge +2 the atoms ended in different forms in HSE06 and r²SCAN, so part of their difference is one of structure. In HSE06's charge +2 the atoms that have moved or rebonded reach nearly or right across the cell, so that form may need its own periodic images. A cell of twice the area gave no check of it.", "HSE06": 1.24, "HISS": 1.73, "TASK": 0.41, "r²SCAN": 0.5}, {"member": "5.5 Å into the amorphous In₃GaZn₂O₈ from interface 2, amorphous In₃GaZn₂O₈ over amorphous HfO₂ (at O245, which was bonded to one Ga, one In and one Zn)", "note": "In HSE06 these two charges are never the lowest together. In r²SCAN charge +2 lies 0.54 eV lower, by its relaxation alone, once the defect has moved to a site nearby, which isn't counted here. In charge 0 the atoms ended in different forms in HSE06 and r²SCAN, so part of their difference is one of structure. A cell of twice the area moves HSE06's energy of charge +2 by +0.20 eV, so the values aren't converged to better than that.", "HSE06": 2.23, "HISS": 2.8, "TASK": 1.57, "r²SCAN": 1.41}, {"member": "6.6 Å into the amorphous In₃GaZn₂O₈ from interface 2, amorphous In₃GaZn₂O₈ over amorphous HfO₂ (at O253, which was bonded to one Ga, one In and one Zn)", "note": "In HSE06 these two charges are never the lowest together. In HSE06's charge +2 and +1 every held start rebonded, so that the defect left the site at which it was made, or spread into the glass. A level to a charge that stayed includes that rearrangement, which needn't be undone when the carrier returns. In r²SCAN charge +2 lies 2.14 eV lower, by its relaxation alone, once the defect has moved to a site nearby, which isn't counted here. In r²SCAN charge +1 lies 0.43 eV lower, by its relaxation alone, once the defect has moved to a site nearby, which isn't counted here. In HSE06's charge +2 the atoms that have moved or rebonded reach nearly or right across the cell, so that form may need its own periodic images. ", "HSE06": 1.12, "HISS": 1.59, "TASK": 0.52, "r²SCAN": 0.4}], "agreement": {"margin": 0.05, "HISS against HSE06": {"on_each_member's_sign": {"agree": 5, "disagree": 0}, "on_each_pair's_order": {"agree": 9, "disagree": 0, "too_close_to_tell": 1}, "mean_difference": 0.54, "mean_absolute_difference_as_percent_of_the_mean_size": 30.6, "mean_absolute_difference_in_changes_between_members_as_percent_of_their_mean_size": 10.6}, "TASK against HSE06": {"on_each_member's_sign": {"agree": 5, "disagree": 0}, "on_each_pair's_order": {"agree": 8, "disagree": 1, "too_close_to_tell": 1}, "mean_difference": -0.704, "mean_absolute_difference_as_percent_of_the_mean_size": 40.0, "mean_absolute_difference_in_changes_between_members_as_percent_of_their_mean_size": 18.4}, "r²SCAN against HSE06": {"on_each_member's_sign": {"agree": 5, "disagree": 0}, "on_each_pair's_order": {"agree": 9, "disagree": 0, "too_close_to_tell": 1}, "mean_difference": -0.778, "mean_absolute_difference_as_percent_of_the_mean_size": 44.2, "mean_absolute_difference_in_changes_between_members_as_percent_of_their_mean_size": 8.7}}}, {"quantity": "the formation energy of charge +1, in eV, with atoms exchanged with their elements and the Fermi level at the valence edge of amorphous In₃GaZn₂O₈"}]}